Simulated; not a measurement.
{"formula": "Ni3OF5", "space_group": "P2_1", "property": "a calculation that gave no result", "of": {"calculation": "magnetocrystalline anisotropy", "settings": {"functional": "r2SCAN", "self-consistent": false}}, "method": {"name": "magnetocrystalline anisotropy, for the crystal as relaxed in r²SCAN+U (U = 2.4 eV on Ni)", "program": "dft"}, "notes": ["The remaining notes are on the crystal's structure and ground state.", "In our tests on five chlorides and bromides, the gap in r²SCAN with a U was up to 1.5 eV too narrow. We have tested no fluoride, whose gap may be several eV too narrow.", "r²SCAN+U can choose the wrong magnetic order, or give one to a crystal that really has none."], "structure": {"cell": {"a": 5.575, "b": 4.639, "c": 7.697, "beta": 93.9}, "sites": [["Ni", "2a", 0.0763, 0, 0.3307], ["Ni", "2a", 0.2518, 0.5015, 0.9914], ["Ni", "2a", 0.412, 0.9791, 0.6682], ["O", "2a", 0.2133, 0.6898, 0.7666], ["F", "2a", 0.0442, 0.7867, 0.1023], ["F", "2a", 0.1219, 0.1934, 0.5636], ["F", "2a", 0.2856, 0.2946, 0.2258], ["F", "2a", 0.3809, 0.7939, 0.4295], ["F", "2a", 0.453, 0.1913, 0.8975]], "relaxed_in": "r²SCAN+U (U = 2.4 eV on Ni)", "starting_structure": "a calculated one from the Alexandria database"}, "ground_state": {"method": "r²SCAN+U", "program": "dft", "energy_above_hull_meV_per_atom": 68, "magnetic_order": "antiferromagnetic"}, "notes_on_the_results": {"notes": ["The anisotropy is not settled, since the spins' response to spin–orbit coupling comes out unstable. An unstable response may be the method's fault, or the calculated collinear order may be no minimum."]}, "run_times": {"this_calculation": ["r²SCAN single point with force-theorem magnetic anisotropy, stopped by an error, 3 runs (18 atoms, 48 k-points, spin-polarised): 83 s to 2.0 min each on 16 vCPUs (Intel Xeon), summing to 5.4 min."]}}